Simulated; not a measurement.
{"series": "Loss of F from MF as a radical, in the gas", "what_changes": "the central atom, M", "about": "These values are gathered from the members' own records, and the series may have further members that aren't given here. A pair of members is compared in the methods that have both. The methods disagree on it if two put it in opposite orders, each by more than any stated margin, and it's otherwise too close to tell if one is within that margin. Signs are counted likewise. A percentage is null where the mean size is within the margin. Agreement between methods doesn't show that they're right.", "quantities": [{"quantity": "the reaction's enthalpy at 298 K, in kJ/mol", "methods_and_checks": [{"for": ["LiF", "MgF", "ZnF", "CdF", "BF", "AlF", "GaF", "InF", "CF", "SiF", "GeF", "SnF", "PbF", "AsF", "SbF", "BiF", "SF", "SeF", "TeF"], "about": "Single points, in Gaussian bases, on PBE0-D3(BJ) structures, with shared vibrational and spin–orbit terms. CCSD(T) is in a triple-zeta basis, with MP2's correction to quadruple zeta. A member may never have been made. The check that follows covers only the members that are marked as within it. On 36 measured main-group bond enthalpies (nearly all to H, halogens or alkyls, and none of them to Ga or In), ωB97M-V is off by a mean of 10 kJ/mol (3.1%), and passes the marks that were set beforehand."}, {"for": ["ScF", "YF", "LaF", "TiF", "ZrF", "HfF", "VF", "NbF", "TaF", "CrF", "MoF", "WF", "MnF", "ReF", "FeF", "RuF", "CoF", "RhF", "IrF", "NiF", "PtF", "CuF", "AuF"], "about": "Single points, in Gaussian bases, on PBE0-D3(BJ) structures, with shared vibrational and spin–orbit terms. CCSD(T) is in a triple-zeta basis, with MP2's correction to quadruple zeta. A member may never have been made. The check that follows covers only the members that are marked as within it. On 30 measured transition metals' bond enthalpies (nearly all to F, Cl or methyl, and none of them to Zr or Hf), ωB97M-V is off by a mean of 18 kJ/mol (4.8%), and passes the marks that were set beforehand."}], "members": [{"member": "LiF", "ωB97M-V": 570.8, "PBE0-D3(BJ)": 544.7, "r²SCAN-D4": 557.5, "ωB97M(2)": 560.5, "CCSD(T)": 568.4}, {"member": "MgF", "ωB97M-V": 414.6, "PBE0-D3(BJ)": 429.4, "r²SCAN-D4": 458.3, "ωB97M(2)": 428.8, "CCSD(T)": 430.2}, {"member": "ScF", "note": "In ωB97M-V, ScF is a mixture of spins (⟨S²⟩ is 0.35, against 0.00 for a pure singlet), and its energy isn't corrected for that. The methods disagree on the spin of ScF: the triplet is lower in PBE0-D3(BJ) and r²SCAN-D4. Every value is for the singlet. The DFT code warned of Sc in CCSD(T) (reference not lowest), so that method's value is less sure.", "ωB97M-V": 591.3, "PBE0-D3(BJ)": 596.5, "r²SCAN-D4": 632.5, "ωB97M(2)": 588.7, "CCSD(T)": 602.7}, {"member": "YF", "note": "The DFT code warned of Y in CCSD(T) (reference not lowest), so that method's value is less sure.", "ωB97M-V": 668.2, "PBE0-D3(BJ)": 652.3, "r²SCAN-D4": 661.7, "ωB97M(2)": 675.2, "CCSD(T)": 672.5}, {"member": "LaF", "note": "In ωB97M-V, LaF is a mixture of spins (⟨S²⟩ is 0.20, against 0.00 for a pure singlet), and its energy isn't corrected for that. In ωB97M-V, La is a mixture of spins (⟨S²⟩ is 0.86, against 0.75 for a pure doublet), and its energy isn't corrected for that. La has a degenerate ground state, whose spin–orbit lowering (about 10 kJ/mol to first order) is treated only roughly, and may be missed in part or wholly. Every method shares that error. The methods disagree on the spin of La: the quartet is lower in r²SCAN-D4. Every value is for the doublet.", "ωB97M-V": 658.5, "PBE0-D3(BJ)": 643.3, "r²SCAN-D4": 657.2, "ωB97M(2)": 651.5, "CCSD(T)": 643.9}, {"member": "TiF", "note": "It's within the check. The methods disagree on the spin of Ti: the quintet is lower in r²SCAN-D4. Every value is for the triplet.", "ωB97M-V": 559.0, "PBE0-D3(BJ)": 589.2, "r²SCAN-D4": 628.4, "ωB97M(2)": 556.4, "CCSD(T)": 548.5}, {"member": "ZrF", "note": "The methods disagree on the spin of ZrF: the quartet is lower in PBE0-D3(BJ) and r²SCAN-D4. Every value is for the doublet. Zr has a degenerate ground state, whose spin–orbit lowering (about 9 kJ/mol to first order) is treated only roughly, and may be missed in part or wholly. Every method shares that error. The methods disagree on the spin of Zr: the quintet is lower in PBE0-D3(BJ) and r²SCAN-D4. Every value is for the triplet.", "ωB97M-V": 615.1, "PBE0-D3(BJ)": 613.1, "r²SCAN-D4": 627.5, "ωB97M(2)": 616.4, "CCSD(T)": 616.4}, {"member": "HfF", "note": "HfF has a degenerate ground state, whose spin–orbit lowering (about 17 kJ/mol to first order) is treated only roughly, and may be missed in part or wholly. Every method shares that error. Hf has a degenerate ground state, whose spin–orbit lowering (about 37 kJ/mol to first order) is treated only roughly, and may be missed in part or wholly. Every method shares that error. Its own record has more doubts.", "ωB97M-V": 646.2, "PBE0-D3(BJ)": 636.1, "r²SCAN-D4": 650.3, "ωB97M(2)": 650.8, "CCSD(T)": 658.3}, {"member": "VF", "note": "It's within the check. The methods disagree on the spin of V: the sextet is lower in PBE0-D3(BJ) and r²SCAN-D4. Every value is for the quartet. CCSD(T) is unsure for VF, whose T1 diagnostic is 0.052. The DFT code warned of VF in CCSD(T) (reference not lowest), so that method's value is less sure.", "ωB97M-V": 541.1, "PBE0-D3(BJ)": 576.0, "r²SCAN-D4": 604.3, "ωB97M(2)": 539.5, "CCSD(T)": 535.4}, {"member": "NbF", "note": "Nb has a degenerate ground state, whose spin–orbit lowering (about 8 kJ/mol to first order) is treated only roughly, and may be missed in part or wholly. Every method shares that error.", "ωB97M-V": 565.4, "PBE0-D3(BJ)": 547.7, "r²SCAN-D4": 561.2, "ωB97M(2)": 569.2, "CCSD(T)": 563.6}, {"member": "TaF", "note": "It's within the check. TaF has a degenerate ground state, whose spin–orbit lowering (about 11 kJ/mol to first order) is treated only roughly, and may be missed in part or wholly. Every method shares that error. Ta has a degenerate ground state, whose spin–orbit lowering (about 47 kJ/mol to first order) is treated only roughly, and may be missed in part or wholly. Every method shares that error. The DFT code warned of TaF in CCSD(T) (reference not lowest), so that method's value is less sure. Its own record has more doubts.", "ωB97M-V": 553.9, "PBE0-D3(BJ)": 551.7, "r²SCAN-D4": 563.6, "ωB97M(2)": 561.8, "CCSD(T)": 564.1}, {"member": "CrF", "note": "It's within the check. CCSD(T) is unsure for CrF, whose T1 diagnostic is 0.062.", "ωB97M-V": 482.7, "PBE0-D3(BJ)": 462.7, "r²SCAN-D4": 483.4, "ωB97M(2)": 487.2, "CCSD(T)": 485.6}, {"member": "MoF", "note": "It's within the check.", "ωB97M-V": 472.6, "PBE0-D3(BJ)": 454.0, "r²SCAN-D4": 468.5, "ωB97M(2)": 470.3, "CCSD(T)": 459.5}, {"member": "WF", "note": "It's within the check. In ωB97M-V the quintet of W is only 12 kJ/mol higher, which is too little to be sure of its spin.", "ωB97M-V": 523.8, "PBE0-D3(BJ)": 504.7, "r²SCAN-D4": 520.9, "ωB97M(2)": 526.7, "CCSD(T)": 512.6}, {"member": "MnF", "note": "It's within the check.", "ωB97M-V": 429.9, "PBE0-D3(BJ)": 462.3, "r²SCAN-D4": 502.6, "ωB97M(2)": 450.2, "CCSD(T)": 441.5}, {"member": "ReF", "note": "It's within the check. The methods disagree on the spin of ReF: the septet is lower in r²SCAN-D4. Every value is for the quintet.", "ωB97M-V": 405.9, "PBE0-D3(BJ)": 405.9, "r²SCAN-D4": 430.8, "ωB97M(2)": 407.9, "CCSD(T)": 391.4}, {"member": "FeF", "note": "It's within the check. In ωB97M-V the broken-symmetry quartet (a mixture of spins, with ⟨S²⟩ = 4.41 in ωB97M-V) of FeF is only 2 kJ/mol higher, which is too little to be sure of its spin.", "ωB97M-V": 437.8, "PBE0-D3(BJ)": 464.1, "r²SCAN-D4": 491.5, "ωB97M(2)": 457.6, "CCSD(T)": 448.7}, {"member": "RuF", "note": "ωB97M-V's reaction energy is 33 kJ/mol above CCSD(T)'s 397 (both electronic), so the main value is unsure. RuF has a degenerate ground state, whose spin–orbit lowering (about 17 kJ/mol to first order) is treated only roughly, and may be missed in part or wholly. Every method shares that error. Ru has a degenerate ground state, whose spin–orbit lowering (about 17 kJ/mol to first order) is treated only roughly, and may be missed in part or wholly. Every method shares that error.", "ωB97M-V": 428.2, "PBE0-D3(BJ)": 393.7, "r²SCAN-D4": 411.4, "ωB97M(2)": 406.7, "CCSD(T)": 394.9}, {"member": "CoF", "note": "It's within the check. ωB97M-V's reaction energy is 32 kJ/mol above CCSD(T)'s 388 (both electronic), so the main value is unsure. In ωB97M-V, CoF is a mixture of spins (⟨S²⟩ is 2.33, against 2.00 for a pure triplet), and its energy isn't corrected for that. CCSD(T) is unsure for CoF, whose T1 diagnostic is 0.103.", "ωB97M-V": 416.7, "PBE0-D3(BJ)": 415.3, "r²SCAN-D4": 450.7, "ωB97M(2)": 425.9, "CCSD(T)": 385.0}, {"member": "RhF", "note": "RhF has a degenerate ground state, whose spin–orbit lowering (about 14 kJ/mol to first order) is treated only roughly, and may be missed in part or wholly. Every method shares that error. In ωB97M-V, Rh is a mixture of spins (⟨S²⟩ is 0.85, against 0.75 for a pure doublet), and its energy isn't corrected for that. Rh has a degenerate ground state, whose spin–orbit lowering (about 13 kJ/mol to first order) is treated only roughly, and may be missed in part or wholly. Every method shares that error. The methods disagree on the spin of Rh: the quartet is lower in PBE0-D3(BJ) and r²SCAN-D4 and ωB97M(2). Every value is for the doublet. The DFT code warned of Rh in CCSD(T) (excited root, other roots), so that method's value is less sure. Its own record has more doubts.", "ωB97M-V": 410.7, "PBE0-D3(BJ)": 405.8, "r²SCAN-D4": 431.1, "ωB97M(2)": 416.5, "CCSD(T)": 425.9}, {"member": "IrF", "note": "IrF has a degenerate ground state, whose spin–orbit lowering (about 65 kJ/mol to first order) is treated only roughly, and may be missed in part or wholly. Every method shares that error. Ir has a degenerate ground state, whose spin–orbit lowering (about 64 kJ/mol to first order) is treated only roughly, and may be missed in part or wholly. Every method shares that error. The DFT code warned of IrF in CCSD(T) (reference not lowest), so that method's value is less sure.", "ωB97M-V": 378.2, "PBE0-D3(BJ)": 367.7, "r²SCAN-D4": 398.6, "ωB97M(2)": 375.5, "CCSD(T)": 356.3}, {"member": "NiF", "note": "It's within the check. The methods disagree on the spin of Ni: the broken-symmetry singlet (a mixture of spins, with ⟨S²⟩ = 1.00 in ωB97M-V) is lower in ωB97M(2). Every value is for the triplet. CCSD(T) is unsure for NiF, whose T1 diagnostic is 0.068. The DFT code warned of NiF in CCSD(T) (reference not lowest), so that method's value is less sure. Its own record has more doubts.", "ωB97M-V": 417.1, "PBE0-D3(BJ)": 406.4, "r²SCAN-D4": 425.9, "ωB97M(2)": 447.6, "CCSD(T)": 407.9}, {"member": "PtF", "note": "Pt has a degenerate ground state, whose spin–orbit lowering (about 50 kJ/mol to first order) is treated only roughly, and may be missed in part or wholly. Every method shares that error. In ωB97M-V the broken-symmetry singlet (a mixture of spins, with ⟨S²⟩ = 0.64 in ωB97M-V) of Pt is only 10 kJ/mol higher, which is too little to be sure of its spin. Its own record has more doubts.", "ωB97M-V": 307.4, "PBE0-D3(BJ)": 289.3, "r²SCAN-D4": 308.9, "ωB97M(2)": 302.2, "CCSD(T)": 290.0}, {"member": "CuF", "note": "It's within the check. CCSD(T) is unsure for CuF, whose T1 diagnostic is 0.040. The DFT code warned of Cu in CCSD(T) (reference not lowest), so that method's value is less sure.", "ωB97M-V": 414.4, "PBE0-D3(BJ)": 387.5, "r²SCAN-D4": 413.3, "ωB97M(2)": 409.7, "CCSD(T)": 408.7}, {"member": "AuF", "ωB97M-V": 298.9, "PBE0-D3(BJ)": 282.3, "r²SCAN-D4": 307.7, "ωB97M(2)": 294.4, "CCSD(T)": 288.8}, {"member": "ZnF", "note": "It's within the check.", "ωB97M-V": 283.9, "PBE0-D3(BJ)": 285.9, "r²SCAN-D4": 307.2, "ωB97M(2)": 287.0, "CCSD(T)": 282.9}, {"member": "CdF", "note": "It's within the check.", "ωB97M-V": 256.0, "PBE0-D3(BJ)": 248.2, "r²SCAN-D4": 269.4, "ωB97M(2)": 247.5, "CCSD(T)": 232.6}, {"member": "BF", "ωB97M-V": 764.3, "PBE0-D3(BJ)": 744.1, "r²SCAN-D4": 748.9, "ωB97M(2)": 758.2, "CCSD(T)": 746.6}, {"member": "AlF", "ωB97M-V": 680.3, "PBE0-D3(BJ)": 650.6, "r²SCAN-D4": 662.4, "ωB97M(2)": 674.0, "CCSD(T)": 669.6}, {"member": "GaF", "ωB97M-V": 578.2, "PBE0-D3(BJ)": 565.5, "r²SCAN-D4": 581.1, "ωB97M(2)": 581.3, "CCSD(T)": 575.9}, {"member": "InF", "note": "In has a degenerate ground state, whose spin–orbit lowering (about 19 kJ/mol to first order) is treated only roughly, and may be missed in part or wholly. Every method shares that error.", "ωB97M-V": 519.2, "PBE0-D3(BJ)": 507.4, "r²SCAN-D4": 523.5, "ωB97M(2)": 520.6, "CCSD(T)": 516.4}, {"member": "CF", "note": "It's within the check.", "ωB97M-V": 556.7, "PBE0-D3(BJ)": 557.4, "r²SCAN-D4": 556.9, "ωB97M(2)": 545.3, "CCSD(T)": 539.5}, {"member": "SiF", "note": "It's within the check.", "ωB97M-V": 593.4, "PBE0-D3(BJ)": 575.6, "r²SCAN-D4": 584.8, "ωB97M(2)": 583.2, "CCSD(T)": 580.4}, {"member": "GeF", "note": "It's within the check.", "ωB97M-V": 506.7, "PBE0-D3(BJ)": 497.9, "r²SCAN-D4": 512.3, "ωB97M(2)": 506.5, "CCSD(T)": 497.6}, {"member": "SnF", "note": "It's within the check. SnF has a degenerate ground state, whose spin–orbit lowering (about 13 kJ/mol to first order) is treated only roughly, and may be missed in part or wholly. Every method shares that error. Sn has a degenerate ground state, whose spin–orbit lowering (about 31 kJ/mol to first order) is treated only roughly, and may be missed in part or wholly. Every method shares that error.", "ωB97M-V": 465.8, "PBE0-D3(BJ)": 455.9, "r²SCAN-D4": 471.3, "ωB97M(2)": 464.6, "CCSD(T)": 457.5}, {"member": "PbF", "note": "It's within the check. PbF has a degenerate ground state, whose spin–orbit lowering (about 39 kJ/mol to first order) is treated only roughly, and may be missed in part or wholly. Every method shares that error. Pb has a degenerate ground state, whose spin–orbit lowering (about 110 kJ/mol to first order) is treated only roughly, and may be missed in part or wholly. Every method shares that error.", "ωB97M-V": 390.7, "PBE0-D3(BJ)": 381.9, "r²SCAN-D4": 396.6, "ωB97M(2)": 389.5, "CCSD(T)": 383.7}, {"member": "AsF", "note": "It's within the check.", "ωB97M-V": 411.3, "PBE0-D3(BJ)": 405.1, "r²SCAN-D4": 417.4, "ωB97M(2)": 406.6, "CCSD(T)": 391.5}, {"member": "SbF", "note": "It's within the check.", "ωB97M-V": 405.8, "PBE0-D3(BJ)": 397.4, "r²SCAN-D4": 410.2, "ωB97M(2)": 400.7, "CCSD(T)": 388.5}, {"member": "BiF", "note": "BiF has a degenerate ground state, whose spin–orbit lowering (about 32 kJ/mol to first order) is treated only roughly, and may be missed in part or wholly. Every method shares that error.", "ωB97M-V": 380.4, "PBE0-D3(BJ)": 372.2, "r²SCAN-D4": 383.7, "ωB97M(2)": 375.7, "CCSD(T)": 365.1}, {"member": "SF", "ωB97M-V": 361.6, "PBE0-D3(BJ)": 350.9, "r²SCAN-D4": 358.6, "ωB97M(2)": 349.2, "CCSD(T)": 339.5}, {"member": "SeF", "note": "It's within the check.", "ωB97M-V": 333.8, "PBE0-D3(BJ)": 329.6, "r²SCAN-D4": 338.4, "ωB97M(2)": 332.4, "CCSD(T)": 318.8}, {"member": "TeF", "note": "It's within the check. TeF has a degenerate ground state, whose spin–orbit lowering (about 22 kJ/mol to first order) is treated only roughly, and may be missed in part or wholly. Every method shares that error. Te has a degenerate ground state, whose spin–orbit lowering (about 27 kJ/mol to first order) is treated only roughly, and may be missed in part or wholly. Every method shares that error.", "ωB97M-V": 344.8, "PBE0-D3(BJ)": 338.8, "r²SCAN-D4": 347.2, "ωB97M(2)": 343.1, "CCSD(T)": 332.9}], "agreement": {"margin": 4.0, "all methods": {"on_each_member's_sign": {"agree": 42, "disagree": 0}, "on_each_pair's_order": {"agree": 788, "disagree": 45, "too_close_to_tell": 28}}, "PBE0-D3(BJ) against ωB97M-V": {"on_each_member's_sign": {"agree": 42, "disagree": 0}, "on_each_pair's_order": {"agree": 803, "disagree": 24, "too_close_to_tell": 34}, "mean_difference": -7.03, "mean_absolute_difference_as_percent_of_the_mean_size": 2.9, "mean_absolute_difference_in_changes_between_members_as_percent_of_their_mean_size": 12.1}, "r²SCAN-D4 against ωB97M-V": {"on_each_member's_sign": {"agree": 42, "disagree": 0}, "on_each_pair's_order": {"agree": 799, "disagree": 29, "too_close_to_tell": 33}, "mean_difference": 11.3, "mean_absolute_difference_as_percent_of_the_mean_size": 3.3, "mean_absolute_difference_in_changes_between_members_as_percent_of_their_mean_size": 16.8}, "ωB97M(2) against ωB97M-V": {"on_each_member's_sign": {"agree": 42, "disagree": 0}, "on_each_pair's_order": {"agree": 828, "disagree": 6, "too_close_to_tell": 27}, "mean_difference": 0.031, "mean_absolute_difference_as_percent_of_the_mean_size": 1.4, "mean_absolute_difference_in_changes_between_members_as_percent_of_their_mean_size": 7.2}, "CCSD(T) against ωB97M-V": {"on_each_member's_sign": {"agree": 42, "disagree": 0}, "on_each_pair's_order": {"agree": 823, "disagree": 10, "too_close_to_tell": 28}, "mean_difference": -7.65, "mean_absolute_difference_as_percent_of_the_mean_size": 2.6, "mean_absolute_difference_in_changes_between_members_as_percent_of_their_mean_size": 10.1}}}, {"quantity": "the length of the bond that breaks, in Å", "methods_and_checks": ["Relaxed in PBE0-D3(BJ), in the DFT code. On 33 measured gas-phase bond lengths, PBE0-D3(BJ) is off by a mean of 0.009 Å (0.5%), and passes the marks that were set beforehand."], "members": [{"member": "LiF", "PBE0-D3(BJ)": 1.568}, {"member": "MgF", "PBE0-D3(BJ)": 1.766}, {"member": "ScF", "PBE0-D3(BJ)": 1.798}, {"member": "YF", "PBE0-D3(BJ)": 1.92}, {"member": "LaF", "PBE0-D3(BJ)": 2.025}, {"member": "TiF", "PBE0-D3(BJ)": 1.798}, {"member": "ZrF", "PBE0-D3(BJ)": 1.853}, {"member": "HfF", "PBE0-D3(BJ)": 1.85}, {"member": "VF", "PBE0-D3(BJ)": 1.775}, {"member": "NbF", "PBE0-D3(BJ)": 1.873}, {"member": "TaF", "PBE0-D3(BJ)": 1.802}, {"member": "CrF", "PBE0-D3(BJ)": 1.78}, {"member": "MoF", "PBE0-D3(BJ)": 1.891}, {"member": "WF", "PBE0-D3(BJ)": 1.885}, {"member": "MnF", "PBE0-D3(BJ)": 1.83}, {"member": "ReF", "PBE0-D3(BJ)": 1.828}, {"member": "FeF", "PBE0-D3(BJ)": 1.777}, {"member": "RuF", "PBE0-D3(BJ)": 1.903}, {"member": "CoF", "PBE0-D3(BJ)": 1.735}, {"member": "RhF", "PBE0-D3(BJ)": 1.936}, {"member": "IrF", "PBE0-D3(BJ)": 1.833}, {"member": "NiF", "PBE0-D3(BJ)": 1.731}, {"member": "PtF", "PBE0-D3(BJ)": 1.88}, {"member": "CuF", "PBE0-D3(BJ)": 1.744}, {"member": "AuF", "PBE0-D3(BJ)": 1.927}, {"member": "ZnF", "PBE0-D3(BJ)": 1.776}, {"member": "CdF", "PBE0-D3(BJ)": 1.993}, {"member": "BF", "PBE0-D3(BJ)": 1.263}, {"member": "AlF", "PBE0-D3(BJ)": 1.666}, {"member": "GaF", "PBE0-D3(BJ)": 1.783}, {"member": "InF", "PBE0-D3(BJ)": 1.995}, {"member": "CF", "PBE0-D3(BJ)": 1.269}, {"member": "SiF", "PBE0-D3(BJ)": 1.612}, {"member": "GeF", "PBE0-D3(BJ)": 1.752}, {"member": "SnF", "PBE0-D3(BJ)": 1.949}, {"member": "PbF", "PBE0-D3(BJ)": 2.052}, {"member": "AsF", "PBE0-D3(BJ)": 1.74}, {"member": "SbF", "PBE0-D3(BJ)": 1.92}, {"member": "BiF", "PBE0-D3(BJ)": 2.021}, {"member": "SF", "PBE0-D3(BJ)": 1.596}, {"member": "SeF", "PBE0-D3(BJ)": 1.737}, {"member": "TeF", "PBE0-D3(BJ)": 1.904}]}]}